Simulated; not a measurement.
{"material": "amorphous SiO₂/largely crystalline HfO₂ with an oxide layer of 75% Ta and 25% Li", "family": "dipole layers between amorphous silica and largely crystalline hafnia", "design": {"dopant": "Li", "codopant": "Ta", "share": 75}, "added_cations_1e14_per_cm2": {"Li": 1.81, "Ta": 5.44}, "method": "Learned potentials made this structure. NEP89 quenched the two films, and PET-MAD relaxed them, and then, with every mass set to 25 u, melted the middle of the stack at 5000 K, held it at 3200 K for 4.5 ps, cooled it to 1400 K in 9 ps and then to 100 K, and relaxed it. r²SCAN at 500 eV (PAW, Γ point, dipole correction) then relaxed it for up to 12 steps, towards 0.12 eV/Å. Atoms tagged 0 stayed where the potentials put them, and those tagged 2 moved as one body. The undoped stacks' and crystalline oxides' values were calculated beforehand in the DFT code, with the same PAW files. A threshold shift is the vacuum step of a blank, which is the same stack with a layer of HfO₂, less this stack's.", "check_against_measurements": "This method missed its check: for six elements, differences between mean shifts were 0.32 V off, where 0.25 was allowed and predicting no change gives 0.44. That supports a large change's direction, and not its size. The other quantities are unchecked. No measured shift was compared for Li.", "limits": "There is no silicon channel, gate metal or fixed charge, and the layer was put at the interface by hand. The potentials have no explicit long-range electrostatics. PET-MAD's energies favour large dipoles more than r²SCAN's do, so it probably exaggerates differences between layers. The slab's free faces can set its gap. The melt's height is fixed by an assumed volume for each oxide, which the added thickness mostly repeats.", "note": "This is one small glass. Its step scatters from glass to glass by 0.6 to 1.2 V, depending on the layer, so only the mean of many is a prediction. A state's shares are as the DFT code divides it among the atoms, and another division would give other shares.", "zero_of_the_shifts": "The blank only adds HfO₂ to HfO₂, which should shift nothing, yet its vacuum step lies 0.26 ± 0.05 V from that of the stack with no layer, for an unknown cause. So the zero of these shifts is unsure by about that much, and those from the blank were mostly more negative than the measured ones.", "threshold_shift_of_all_cells_V": {"mean": -0.517, "standard_error": 0.08, "cells": 126, "mean_from_the_stack_with_no_layer": -0.257}, "r2SCAN": {"vacuum_step_hafnia_less_silica_eV": 0.455, "slab_gap_eV": 2.638, "highest_filled_state_shares": {"O": 0.94, "Si": 0.0, "Hf": 0.05, "Li": 0.0, "Ta": 0.01}, "lowest_empty_state_shares": {"O": 0.4, "Si": 0.03, "Hf": 0.09, "Li": 0.0, "Ta": 0.49}, "threshold_shift_V": -1.251, "largest_force_left_eV_per_angstrom": 0.049, "dopants": {"Li": {"effective_coordination_number": 3.97, "oxygen_bond_angstrom": 1.999, "share_of_its_oxygens_on_Si": 0.0, "share_of_its_oxygens_on_Hf": 0.88}, "Ta": {"effective_coordination_number": 4.6, "oxygen_bond_angstrom": 1.904, "share_of_its_oxygens_on_Si": 0.25, "share_of_its_oxygens_on_Hf": 0.58}}, "Si_O_Si_bridges": 44, "oxygens_on_one_Si": 8, "O_O_bonds": 0}, "structure_from_the_learned_potentials": {"cell_angstrom": [10.5, 10.5, 29.0], "elements": "O Si O O Si O O O Si O O O Si Si O O Si O O Si Si Si O O O O O O O Si Si O O Si O Si Si O Si O O O O O O O Si O O Si O Si O Si O Si O O O Si O O O Si O O Si Si O O O O O O Hf O O Hf O Hf O Hf O O Hf O O O O O O Hf O O Hf Hf O O Hf O Hf O O O O O O Hf Hf Hf O Hf O Hf Hf O Hf O O O O Hf O O O Hf Hf O O Hf O O O Hf O O Hf O O O Hf O O O O O O O O O Li O Ta Ta Ta O Li O Ta O Ta O O O O Ta O O", "tags": "111010011110011110000000011011011100110100001000111110100110100100001011222122221211212122112121111122112111112221121122112212211222121112221221111111111111111111111111", "positions_angstrom": [[0.134, 1.606, 15.742], [0.029, 0.463, 14.611], [5.972, 6.168, 9.097], [5.727, 4.44, 7.267], [0.761, 8.88, 10.812], [9.86, 3.636, 5.867], [4.069, 10.345, 7.606], [7.7, 7.817, 10.344], [0.687, 1.937, 11.944], [6.772, 3.786, 9.572], [5.91, 7.512, 12.495], [3.89, 1.062, 5.263], [5.192, 7.603, 6.051], [5.944, 0.669, 10.941], [1.151, 5.313, 10.426], [3.193, 5.836, 9.043], [1.626, 6.283, 9.252], [2.062, 2.992, 5.616], [9.553, 6.292, 6.025], [6.739, 4.906, 8.425], [4.602, 10.347, 6.061], [10.162, 10.208, 6.493], [0.714, 2.523, 7.804], [4.682, 3.587, 5.179], [3.867, 2.398, 7.522], [1.372, 10.043, 14.865], [2.299, 1.849, 12.098], [0.279, 1.008, 5.696], [8.848, 2.231, 9.193], [8.601, 8.697, 9.307], [3.622, 2.554, 5.902], [1.445, 7.823, 9.805], [4.491, 0.524, 11.684], [7.129, 8.329, 11.766], [6.201, 0.14, 6.228], [4.479, 6.776, 8.895], [9.75, 7.395, 13.002], [0.397, 1.587, 10.376], [4.22, 1.172, 8.548], [3.038, 1.228, 9.634], [7.399, 4.626, 5.291], [4.439, 8.884, 5.353], [8.222, 4.952, 7.738], [5.248, 6.187, 5.257], [5.606, 0.978, 9.366], [1.017, 6.368, 7.733], [5.783, 4.693, 5.674], [9.318, 7.638, 8.361], [0.338, 8.27, 12.244], [9.444, 4.315, 12.666], [1.951, 9.938, 11.166], [2.966, 0.706, 11.156], [10.46, 1.024, 13.052], [8.778, 4.847, 6.192], [6.7, 9.837, 11.444], [7.301, 9.563, 6.731], [8.658, 9.953, 5.952], [8.907, 4.176, 14.139], [1.65, 4.964, 14.25], [10.303, 7.266, 7.117], [7.031, 1.819, 11.261], [10.142, 0.188, 8.047], [4.367, 7.405, 7.422], [7.852, 2.871, 10.328], [7.586, 9.566, 8.334], [0.325, 8.695, 6.463], [10.347, 1.604, 8.815], [0.586, 2.57, 6.188], [8.554, 3.837, 11.428], [6.732, 8.081, 6.328], [9.804, 9.387, 10.209], [4.347, 7.788, 10.181], [8.767, 9.5, 21.806], [5.268, 6.777, 22.006], [1.768, 8.251, 23.391], [5.437, 7.884, 18.457], [3.509, 1.856, 23.815], [0.014, 0.415, 22.285], [5.261, 4.248, 21.809], [0.014, 5.664, 22.292], [8.6, 5.265, 18.232], [5.27, 8.25, 23.396], [3.561, 0.236, 20.04], [10.491, 5.574, 16.545], [7.015, 0.413, 22.292], [3.228, 6.311, 16.547], [7.013, 1.853, 23.82], [7.017, 2.884, 19.819], [0.018, 9.546, 23.758], [1.765, 6.777, 22.004], [3.432, 8.206, 19.996], [8.666, 3.925, 19.773], [1.764, 1.527, 21.999], [7.047, 10.33, 20.164], [8.762, 3.0, 23.396], [10.248, 6.628, 18.441], [0.127, 0.14, 20.266], [0.264, 8.205, 19.603], [8.974, 9.592, 19.658], [4.058, 9.17, 15.595], [1.762, 2.999, 23.393], [7.021, 9.547, 23.769], [1.676, 5.815, 18.459], [6.947, 5.464, 20.16], [3.517, 7.107, 23.815], [3.363, 2.993, 19.724], [2.489, 8.626, 17.755], [5.171, 3.934, 19.69], [1.86, 5.228, 12.383], [1.984, 4.887, 16.237], [0.014, 1.852, 23.816], [3.515, 5.664, 22.29], [8.766, 6.777, 22.004], [1.805, 9.513, 19.64], [1.716, 4.088, 19.618], [8.764, 1.53, 22.003], [8.681, 4.718, 16.091], [8.256, 7.786, 19.075], [3.52, 9.549, 23.767], [0.019, 7.104, 23.82], [10.4, 2.816, 19.531], [6.901, 6.498, 18.35], [5.273, 9.498, 21.81], [5.265, 1.526, 22.006], [3.538, 5.446, 20.156], [8.768, 8.251, 23.393], [7.014, 5.662, 22.294], [10.36, 5.39, 20.152], [5.187, 5.325, 18.195], [3.514, 0.413, 22.289], [7.005, 4.295, 23.77], [1.771, 9.498, 21.806], [7.809, 6.705, 16.344], [5.262, 3.001, 23.395], [5.642, 10.47, 17.995], [3.626, 0.901, 16.635], [5.116, 9.454, 19.735], [8.756, 4.25, 21.812], [7.019, 7.103, 23.821], [1.762, 4.248, 21.81], [3.604, 6.758, 18.48], [0.007, 4.295, 23.766], [3.51, 4.298, 23.767], [0.38, 3.508, 12.343], [3.886, 5.116, 11.838], [5.273, 2.644, 17.985], [6.987, 9.21, 15.852], [2.635, 7.178, 12.625], [1.449, 3.29, 17.625], [1.354, 0.364, 17.896], [7.012, 1.289, 18.781], [8.995, 3.048, 17.195], [8.761, 8.366, 15.753], [5.281, 3.048, 16.199], [5.475, 10.267, 16.175], [9.26, 10.009, 14.831], [3.576, 1.597, 18.511], [9.881, 8.42, 17.158], [4.245, 6.911, 11.849], [3.646, 3.69, 15.721], [10.404, 1.876, 17.706], [6.672, 4.232, 15.936], [9.047, 0.589, 18.238], [9.888, 7.336, 14.584], [5.874, 1.419, 15.32], [2.445, 9.992, 16.437], [9.98, 5.866, 12.433], [8.292, 8.077, 12.838]]}, "structure_after_r2SCAN": {"cell_angstrom": [10.5, 10.5, 29.0], "elements": "O Si O O Si O O O Si O O O Si Si O O Si O O Si Si Si O O O O O O O Si Si O O Si O Si Si O Si O O O O O O O Si O O Si O Si O Si O Si O O O Si O O O Si O O Si Si O O O O O O Hf O O Hf O Hf O Hf O O Hf O O O O O O Hf O O Hf Hf O O Hf O Hf O O O O O O Hf Hf Hf O Hf O Hf Hf O Hf O O O O Hf O O O Hf Hf O O Hf O O O Hf O O Hf O O O Hf O O O O O O O O O Li O Ta Ta Ta O Li O Ta O Ta O O O O Ta O O", "tags": "111010011110011110000000011011011100110100001000111110100110100100001011222122221211212122112121111122112111112221121122112212211222121112221221111111111111111111111111", "positions_angstrom": [[0.126, 1.617, 15.672], [0.067, 0.461, 14.562], [5.979, 6.173, 9.08], [5.727, 4.44, 7.267], [0.78, 8.882, 10.796], [9.86, 3.636, 5.867], [4.069, 10.345, 7.606], [7.69, 7.819, 10.332], [0.705, 1.944, 11.919], [6.764, 3.781, 9.558], [5.944, 7.554, 12.508], [3.89, 1.062, 5.263], [5.192, 7.603, 6.051], [5.963, 0.676, 10.93], [1.163, 5.297, 10.387], [3.199, 5.829, 9.003], [1.638, 6.285, 9.241], [2.062, 2.992, 5.616], [9.553, 6.292, 6.025], [6.739, 4.906, 8.425], [4.602, 10.347, 6.061], [10.162, 10.208, 6.493], [0.714, 2.523, 7.804], [4.682, 3.587, 5.179], [3.867, 2.398, 7.522], [1.443, 10.092, 14.764], [2.32, 1.867, 12.068], [0.279, 1.008, 5.696], [8.843, 2.224, 9.174], [8.604, 8.695, 9.312], [3.622, 2.554, 5.902], [1.457, 7.83, 9.776], [4.51, 0.522, 11.667], [7.156, 8.346, 11.767], [6.201, 0.14, 6.228], [4.479, 6.776, 8.895], [9.796, 7.391, 12.975], [0.415, 1.579, 10.352], [4.22, 1.172, 8.548], [3.043, 1.229, 9.626], [7.399, 4.626, 5.291], [4.439, 8.884, 5.353], [8.222, 4.952, 7.738], [5.248, 6.187, 5.257], [5.612, 0.983, 9.353], [1.017, 6.368, 7.733], [5.783, 4.693, 5.674], [9.318, 7.638, 8.361], [0.386, 8.271, 12.223], [9.482, 4.333, 12.61], [1.973, 9.939, 11.14], [2.982, 0.707, 11.15], [10.473, 1.03, 13.001], [8.778, 4.847, 6.192], [6.736, 9.856, 11.424], [7.301, 9.563, 6.731], [8.658, 9.953, 5.952], [8.967, 4.176, 14.079], [1.694, 4.918, 14.185], [10.303, 7.266, 7.117], [7.037, 1.836, 11.247], [10.142, 0.188, 8.047], [4.367, 7.405, 7.422], [7.86, 2.881, 10.314], [7.586, 9.566, 8.334], [0.325, 8.695, 6.463], [10.347, 1.604, 8.815], [0.586, 2.57, 6.188], [8.574, 3.867, 11.373], [6.732, 8.081, 6.328], [9.813, 9.384, 10.2], [4.342, 7.771, 10.186], [8.855, 9.497, 21.723], [5.355, 6.774, 21.922], [1.856, 8.248, 23.308], [5.526, 7.895, 18.391], [3.597, 1.853, 23.731], [0.102, 0.412, 22.201], [5.348, 4.245, 21.725], [0.102, 5.661, 22.208], [8.674, 5.275, 18.149], [5.357, 8.248, 23.312], [3.644, 0.241, 19.942], [10.562, 5.568, 16.467], [7.103, 0.41, 22.209], [3.29, 6.319, 16.453], [7.101, 1.85, 23.737], [7.101, 2.883, 19.738], [0.105, 9.544, 23.675], [1.853, 6.774, 21.92], [3.508, 8.206, 19.908], [8.741, 3.929, 19.696], [1.852, 1.524, 21.916], [7.133, 10.328, 20.074], [8.849, 2.997, 23.312], [10.337, 6.621, 18.373], [0.216, 0.142, 20.168], [0.36, 8.208, 19.499], [9.055, 9.59, 19.591], [4.129, 9.196, 15.479], [1.85, 2.996, 23.309], [7.108, 9.544, 23.685], [1.771, 5.79, 18.365], [7.036, 5.465, 20.073], [3.605, 7.104, 23.731], [3.46, 3.0, 19.633], [2.588, 8.64, 17.667], [5.264, 3.947, 19.607], [1.912, 5.194, 12.348], [2.051, 4.881, 16.197], [0.102, 1.849, 23.733], [3.603, 5.661, 22.206], [8.854, 6.775, 21.921], [1.891, 9.52, 19.56], [1.811, 4.084, 19.55], [8.852, 1.527, 21.919], [8.745, 4.715, 16.045], [8.353, 7.787, 18.993], [3.607, 9.546, 23.683], [0.106, 7.102, 23.736], [10.478, 2.816, 19.465], [6.983, 6.513, 18.28], [5.36, 9.495, 21.726], [5.353, 1.523, 21.923], [3.628, 5.45, 20.064], [8.856, 8.248, 23.309], [7.102, 5.66, 22.21], [10.443, 5.392, 20.059], [5.28, 5.334, 18.101], [3.602, 0.41, 22.206], [7.093, 4.292, 23.686], [1.859, 9.495, 21.722], [7.865, 6.698, 16.275], [5.349, 2.998, 23.311], [5.715, 10.485, 17.917], [3.708, 0.905, 16.557], [5.195, 9.465, 19.657], [8.844, 4.247, 21.728], [7.107, 7.1, 23.737], [1.85, 4.245, 21.726], [3.696, 6.766, 18.392], [0.095, 4.292, 23.682], [3.598, 4.295, 23.683], [0.402, 3.516, 12.271], [3.946, 5.125, 11.806], [5.368, 2.67, 17.885], [7.051, 9.222, 15.792], [2.644, 7.158, 12.608], [1.524, 3.277, 17.556], [1.418, 0.37, 17.781], [7.099, 1.276, 18.701], [9.07, 3.066, 17.157], [8.809, 8.357, 15.698], [5.35, 3.063, 16.104], [5.539, 10.286, 16.099], [9.322, 9.97, 14.727], [3.686, 1.604, 18.431], [9.958, 8.422, 17.07], [4.278, 6.92, 11.879], [3.709, 3.703, 15.624], [10.469, 1.867, 17.66], [6.742, 4.237, 15.823], [9.108, 0.588, 18.16], [9.94, 7.286, 14.543], [5.95, 1.433, 15.232], [2.519, 9.995, 16.345], [10.011, 5.879, 12.361], [8.348, 8.089, 12.797]]}, "run_times": ["melt and quench of 2 cells with the learned potential PET-MAD, 64 runs (168 atoms): 2,199 to 11,601 s each on 4 vCPUs (AMD EPYC, Intel Xeon).", "r²SCAN relaxation, 127 runs (168 atoms): 124 to 690 s each on 16 vCPUs (AMD EPYC, Intel Xeon).", "HSE06 single point, 4 runs (168 atoms): 436 to 1,161 s each on 16 vCPUs (AMD EPYC, Intel Xeon)."]}